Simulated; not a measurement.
{"formula": "Hf0.75Sc0.25B2", "space_group": "P6/mmm", "property": "random alloy", "of": {"alloy": "Hf1-xScxB2", "x": 0.25}, "method": {"name": "r²SCAN on a special quasirandom cell of 60 atoms, at 0 K and without the entropy of mixing", "program": "The DFT code, and icet 4.0 for the arrangement", "known_error": "We have no test on such alloys, and in our tests on eight alloys of two metals, the mixing energy missed the measured or fitted one by 17 meV per atom on average, and by 48 in Cu–Au."}, "notes": ["Neither end member was found to have moments, and the cell was calculated without spin.", "The distances are means over each shared site's 12 nearest atoms.", "Our list of phases has no other structure of this formula, so none was compared."], "structure": {"cell": {"a": 3.137, "c": 3.486}, "sites": [[{"Hf": 0.75, "Sc": 0.25}, "1a", 0, 0, 0], ["B", "2d", "1/3", "2/3", 0.5]], "relaxed_in": "r²SCAN", "starting_structure": "one between the relaxed HfB2 and ScB2, both begun in the structure of HfB2, which is a measured one from the Crystallography Open Database"}, "values": {"mixing_energy_meV_per_atom": -19.7, "interaction_parameter_eV_per_shared_site": -0.315, "formation_energy_eV_per_atom": -1.048, "density_g_per_cm3": 9.32, "volume_Å3_per_atom": 9.9, "volume_above_vegards_law_percent": -0.2, "mean_nearest_neighbour_distances_Å": {"Hf–B": 2.51, "Sc–B": 2.51}}, "ground_state": {"method": "r²SCAN", "program": "dft", "energy_above_hull_meV_per_atom": 0}, "notes_on_the_results": {"notes": ["Among measured and predicted phases the hull is of ScHf2B6 (P6/mmm) and HfB2 (P6/mmm), and lies 16 meV per atom below the end members in this structure, from which the mixing energy is taken. The alloy lies below that hull.", "The mixing energy takes the end members on the cell's own k-points, and would be −19.7 meV per atom with them on their usual meshes. In our tests on small cells of metals, the k-points left errors of up to 4 meV per atom in the mixing energy.", "The structure is the supercell's average, in HfB2's symmetry, and the atoms lie up to 0.01 Å from its sites. A learned potential took the relaxation's first steps, and DFT finished it.", "The formation energy is relative to hcp Hf, hcp Sc (ferromagnetic in r²SCAN, unlike the real metal; the moments lower it by about 40 meV per atom) and α-rhombohedral B."]}, "run_times": {"this_property": ["r²SCAN single point, 10 runs (3 atoms): from 4 s (448 k-points, spin-polarised) to 43 s (3,600 k-points) on 4 vCPUs, summing to 2.0 min.", "r²SCAN single point (60 atoms, 180 k-points): 3.9 min on 16 vCPUs (AMD EPYC).", "r²SCAN relaxation, 4 runs (3 atoms): from 5 s (1,584 k-points, 5 steps) to 17 s (8,379 k-points, 4 steps) on 4 vCPUs, summing to 50 s.", "r²SCAN relaxation (60 atoms, 4×4×4 k-mesh, 4 steps): 2.2 min on 16 vCPUs (AMD EPYC).", "r²SCAN single point with band energies, 2 runs (3 atoms, 1,617 k-points, bands at 500 k-points): 7 to 9 s each on 4 vCPUs (AMD EPYC).", "r²SCAN single point with density of states (3 atoms, 5,508 k-points): 9 s on 4 vCPUs (AMD EPYC).", "r²SCAN+SOC single point with density of states (3 atoms, 5,508 k-points): 8 s on 16 vCPUs (AMD EPYC).", "The learned potential PET-MAD, first guess at the structure, which DFT may not use (3 atoms): 9 s on 4 vCPUs (Intel Xeon).", "The learned potential PET-MAD, relaxations of the shaken end members, with the choice of their supercell (60 atoms): 20 s on 4 vCPUs (Intel Xeon).", "icet and the learned potential PET-MAD, search for a special quasirandom structure, and its relaxation to start DFT from (60 atoms): 16 s on 4 vCPUs (Intel Xeon).", "Together these used 1.9 vCPU-hours.", "Of these, the runs added for a random alloy's supercell (methods run: r²SCAN, a learned potential) used 1.9 vCPU-hours.", "A calculation may also rest on runs that weren't added for it.", "Its runs, timed or not, include those on its pure end members."]}}